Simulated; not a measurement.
{"formula": "Ag5SeF4", "space_group": "I4/m", "property": "relaxed structure and formation energy", "method": {"name": "r²SCAN", "program": "dft", "known_error": "On oxides and halides in our tests, it missed measured formation enthalpies by 0.07 eV per atom and volumes by 1% on average. Its competing phases and elements may have used any of our builds. Put on one zero, their energies agreed within 0.13 meV per atom in nine of ten, but about one magnetic run in fifty ended in another state."}, "notes": ["A learned potential took the relaxation's first steps, and DFT finished it. No distortion of lower symmetry was looked for, except any that an order of spins or orbitals brings, so the crystal may be unstable against one.", "The hull is built from a list of measured and predicted phases of these elements, in the same method. Most of those were relaxed by a learned potential and then loosely by DFT, which in a few left the potential's cell as it was.", "In our tests the cohesive energies of 22 transition metals missed by 0.4 eV per atom on average, and a compound carries its elements' errors in proportion.", "The states at the Fermi level are averaged over about 0.1 eV.", "A label such as Ag1 counts that element's sites, in the structure's order.", "The formation energy is relative to fcc Ag, trigonal Se and F₂ molecules.", "Our list of phases has no other structure of this formula, so none was compared."], "values": {"formation_energy_eV_per_atom": -0.967, "energy_above_hull_meV_per_atom": 17, "cohesive_energy_eV_per_atom": 3.01, "band_gap_eV": 0.0, "states_at_fermi_level_per_eV_per_atom": 0.47, "unenhanced_sommerfeld_coefficient_mJ_per_K2_per_mol_of_atoms": 1.12, "density_g_per_cm3": 7.31, "volume_Å3_per_atom": 15.76, "magnetic_order": "none", "dimensions_of_bonding": 3, "is_polar": false, "nearest_neighbours_Å": {"Ag–F": 2.27, "Ag–Se": 2.52}, "neighbours": {"Ag1": "2 Se at 2.52 Å and 4 F at 2.63 Å", "Ag2": "5 F (1 at 2.27, 1 at 2.51 and 3 at 2.54 Å) and 1 Se at 2.59 Å [AgF₅Se octahedron, uneven bonds, angles 81 to 101°]", "Se": "6 Ag (2 at 2.52 and 4 at 2.59 Å)", "F": "6 Ag at 2.27 to 2.63 Å"}, "shortest_distances_of_other_pairs_Å": {"Ag–Ag": 3.37}, "lowest_mixture_of_other_formulas": [{"formula": "Ag2F", "space_group": "P-3m1", "share_of_atoms": 0.429, "formation_energy_eV_per_atom": -0.847, "structure_is_from": "the Materials Project"}, {"formula": "Ag3SeF2", "space_group": "Immm", "share_of_atoms": 0.429, "formation_energy_eV_per_atom": -0.848, "structure_is_from": "Alexandria"}, {"formula": "SeF4", "space_group": "P2_12_12_1", "share_of_atoms": 0.143, "formation_energy_eV_per_atom": -1.802, "structure_is_from": "the Materials Project"}], "energy_above_that_mixture_meV_per_atom": 17}, "structure": {"cell": {"a": 7.904, "c": 5.046}, "sites": [["Ag", "2a", 0, 0, 0], ["Ag", "8h", 0.1956, 0.3802, 0], ["Se", "2b", 0, 0, 0.5], ["F", "8h", 0.0849, 0.6784, 0]], "relaxed_in": "r²SCAN", "before_relaxation": {"source": "a calculated one from the Alexandria database", "space_group": "I4/m", "cell": {"a": 8.055, "c": 5.131}, "sites": [["Ag", "2a", 0, 0, 0], ["Ag", "8h", 0.198, 0.3847, 0], ["Se", "2b", 0, 0, 0.5], ["F", "8h", 0.0807, 0.6812, 0]]}}, "notes_on_the_results": {"notes": ["Through its 2 Se and 4 F, Ag1 shares edges with 12 Ag, and corners with 6 Ag (Ag–Se/F–Ag 174 to 180°). Through its 1 Se and 5 F, Ag2 shares edges with 12 Ag, and corners with 6 Ag (Ag–F/Se–Ag 166 to 180°).", "No lower state came from starting with parallel or opposed spins."]}, "run_times": {"relaxation_and_ground_state": ["The learned potential PET-MAD, first guess at the structure, which DFT may not use (10 atoms): 17 s on 4 vCPUs (AMD EPYC).", "r²SCAN single point, 7 runs (10 atoms): from 10 s (48 k-points, spin-polarised) to 22 s (320 k-points, spin-polarised, light settings) on 4 vCPUs (AMD EPYC), summing to 1.9 min.", "r²SCAN single point, 10 runs (spin-polarised, light settings): from 11 s (20 atoms, 160 k-points) to 24 s (20 atoms, 180 k-points) on 16 vCPUs (AMD EPYC), summing to 2.5 min.", "r²SCAN relaxation, 2 runs (10 atoms): 11 s (256 k-points, 8 steps) and 12 s (640 k-points, 2 steps) on 16 vCPUs (AMD EPYC).", "r²SCAN single point with band energies (10 atoms, 320 k-points, bands at 194 k-points): 12 s on 16 vCPUs (AMD EPYC).", "Together these used 58 vCPU-minutes."]}}